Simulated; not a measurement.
{"formula": "Ti4MnBi2", "space_group": "I4/mcm", "property": "magnetic ground state among collinear orders", "method": {"name": "r²SCAN", "program": "dft", "known_error": "On metals of V to Ni other than oxides and halides in our tests, it told rightly whether a magnet has a net moment or is an antiferromagnet in 82 of 96, made strong magnets' net moments 14% too large on average, and gave moments to 13 of 22 that have no magnetic order. Its competing phases and elements may have used one too. Put on one zero, their energies agreed within 0.13 meV per atom in nine of ten, but about one magnetic run in fifty ended in another state."}, "notes": ["The moments are spins alone, and a site's is that within a sphere whose radius is about 0.4 of its atom's shortest bond.", "The values with spin–orbit coupling rest on a further run, with no atom moved and the spins started along c. All the others leave it out.", "The polarisation is averaged over about 0.1 eV.", "Moments that are too large can reverse the polarisation's sign, as they do in iron.", "In our tests r²SCAN made most magnetic metals' net moments too large, a few by over half. A weak moment can be several times too large, and even a large one may not be real."], "caution": "Some of these results are doubtful; see the notes after them.", "values": {"magnetic_order": "ferrimagnetic", "kind_of_order_is_decided_in_this_method": true, "net_moment_μB_per_formula_unit": 0.97, "magnetisation_T": 0.081, "site_moments_μB": {"Ti": 0.63, "Mn": -2.33, "Bi": -0.06}, "spin_polarisation_at_fermi_level_percent": 78, "with_spin_orbit": {"sizes_of_spin_moments_μB": {"Ti": 0.63, "Mn": 2.33}, "net_spin_moment_μB_per_formula_unit": 0.99}, "without_it_on_the_same_k_points": {"sizes_of_spin_moments_μB": {"Ti": 0.63, "Mn": 2.33}, "net_spin_moment_μB_per_formula_unit": 0.96}, "list_of_orders": [{"order": "parallel spins on Mn with Ti opposed", "energy_meV_per_magnetic_atom": 0}, {"order": "spins opposed in none of the Mn–Mn pairs at 2.52 Å and 1/4 at 7.46 Å", "energy_meV_per_magnetic_atom": 14.6}, {"order": "spins opposed in none of the Mn–Mn pairs at 2.52 Å and half at 7.46 Å", "energy_meV_per_magnetic_atom": 28}, {"order": "spins opposed in none of the Mn–Mn pairs at 2.52 Å and all at 7.46 Å", "energy_meV_per_magnetic_atom": 58}, {"order": "spins opposed in all of the Mn–Mn pairs at 2.52 Å and none at 7.46 Å (1.8 μB on Mn)", "energy_meV_per_magnetic_atom": 334}]}, "structure": {"cell": {"a": 10.556, "c": 5.031}, "sites": [["Ti", "16k", 0.0821, 0.1966, 0], ["Mn", "4a", 0, 0, 0.25], ["Bi", "8h", 0.1409, 0.6409, 0]], "relaxed_in": "r²SCAN", "starting_structure": "a calculated one from the Materials Project"}, "ground_state": {"method": "r²SCAN", "program": "dft", "energy_above_hull_meV_per_atom": 0}, "notes_on_the_results": {"notes": ["By their coarse meshes of k-points, the list's energies can be several meV off.", "This is the lowest state found from 15 collinear starts. The list's distances and energies, per Mn, are from rougher runs with fewer k-points, on the structure relaxed from parallel spins. With the two compared states relaxed and with the full k-points, the best other state of short period whose large spins aren't parallel lies 27 meV per Mn higher. An order that turns over less often, as with two layers up and two down, lies closer to parallel spins, at +13.4 meV per Mn with the full k-points, but isn't counted as the best other state. The list leaves out further states, from +251 up.", "It isn't a half-metal: the minority spin has a gap of 0.18 eV, but the Fermi level lies 0.07 eV above it."]}}